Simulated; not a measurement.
{"formula": "Zn2Cr5(PO4)6", "space_group": "P-1", "property": "band gap and magnetic moments under pressure", "method": {"name": "r²SCAN+U (U = 1 eV on Cr), from cells of slightly less and more volume with the shape and atoms relaxed, at 0 K", "program": "dft", "known_error": "In our tests of r²SCAN on nine mostly stiff crystals without moments, the gap's dE/d ln V was on average 1.0 eV from the measured one and its dE/dP 7 meV per GPa, though a soft crystal's error per GPa can be many times that, and those tests say nothing of a magnet's slopes."}, "notes": ["The remaining notes are on the crystal's structure and ground state.", "In our tests on oxides, the gap in r²SCAN with a U missed measured ones by 0.5 eV on average, and was about as often too wide as too narrow.", "r²SCAN+U can choose the wrong magnetic order, or give one to a crystal that really has none."], "structure": {"cell": {"a": 6.3, "b": 7.856, "c": 9.326, "alpha": 105.62, "beta": 107.24, "gamma": 101.9}, "sites": [["Zn", "2i", 0.2944, 0.8082, 0.3012], ["Cr", "1a", 0, 0, 0], ["Cr", "2i", 0.0433, 0.7119, 0.522], ["Cr", "2i", 0.3793, 0.4555, 0.1066], ["P", "2i", 0.0986, 0.5993, 0.8348], ["P", "2i", 0.2216, 0.1486, 0.762], ["P", "2i", 0.4007, 0.2356, 0.3702], ["O", "2i", 0.0157, 0.1926, 0.6552], ["O", "2i", 0.0769, 0.5513, 0.6568], ["O", "2i", 0.1273, 0.7977, 0.9172], ["O", "2i", 0.1184, 0.5294, 0.1579], ["O", "2i", 0.2029, 0.9473, 0.6959], ["O", "2i", 0.2161, 0.1987, 0.9346], ["O", "2i", 0.2542, 0.2946, 0.4655], ["O", "2i", 0.2889, 0.0319, 0.2554], ["O", "2i", 0.316, 0.5453, 0.92], ["O", "2i", 0.3581, 0.7419, 0.502], ["O", "2i", 0.4424, 0.3567, 0.2729], ["O", "2i", 0.4547, 0.2711, 0.7684]], "relaxed_in": "r²SCAN+U (U = 1 eV on Cr)", "starting_structure": "a calculated one from the Materials Project"}, "values": {"gap_slope_with_pressure_meV_per_GPa": -19.8, "gap_slope_with_log_volume_eV": 2.84, "least_direct_gap_slope_with_log_volume_eV": 2.84, "log_moment_slope_with_log_volume": 0.12, "hydrostatic_bulk_modulus_GPa": 144}, "ground_state": {"method": "r²SCAN+U", "program": "dft", "energy_above_hull_meV_per_atom": 0, "band_gap_eV": 0.78, "magnetic_order": "antiferromagnetic"}, "notes_on_the_results": {"notes": ["With 2% less and more volume (steps of 0.02 in ln V), and the shape and atoms relaxed, in the same magnetic order, the pressure changes by +2.98 and −2.77 GPa, which is a bulk modulus of 144 GPa. Each 1% of volume changes a by 0.26%, b by 0.30% and c by 0.33%, and the angles too.", "The r²SCAN+U gap changes by −59 meV when squeezed and by +54 meV when stretched, so dE/d ln V is 2.84 eV and dE/dP is −19.8 meV per GPa.", "The gap stays direct, so the least direct gap has nearly the same slope.", "The integral of the spin density's size, which is 0.44 μB per atom, changes by −0.23% when squeezed and by +0.24% when stretched, so d ln m/d ln V is 0.12."]}, "run_times": {"this_property": ["r²SCAN+U relaxation in a fixed cell, 11 runs (74 atoms, 60 k-points, spin-polarised): from 3.0 min to 9.7 min (both of those: 6 steps) on 16 vCPUs, summing to 68 min.", "r²SCAN+U single point with band energies, 3 runs (74 atoms, 60 k-points, bands at 42 k-points, spin-polarised): 3.6 to 4.0 min each on 16 vCPUs (Intel Xeon), summing to 12 min.", "Together these used 21 vCPU-hours."]}}